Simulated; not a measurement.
{"formula": "RbH", "space_group": "Fm-3m", "property": "point defect", "of": {"defect": "K on Rb's site"}, "method": {"name": "r²SCAN+rVV10 supercell at one k-point, searched from several starting structures in PBEsol, corrected for its size, and set against HSE06's band edges", "program": "VASP 6.6.1, with our DFT code for the band edges and the permittivity, and pydefect 0.10.1 for the correction"}, "notes": ["Charges from +2 to −2 were calculated, in a supercell of 54 atoms whose images lie 12.6 Å apart. There, at one mean-value k-point, away from Γ, VASP relaxed 16 defect structures with PBEsol, and then, with r²SCAN+rVV10, the best at each charge that the defect held. A relaxation stops, often at its first step in the second functional, once it is predicted to gain under 4 meV more in the first or 8 meV in the second, and that gain is counted. One that runs out of steps may have up to 50 meV left. The size correction (after Kumagai and Oba) uses a static permittivity of 7.2.", "The remaining notes are on the crystal's structure and ground state.", "The gap in r²SCAN+rVV10 is typically 20 to 30% too narrow, by our tests."], "caution": "Some of these results are doubtful; see the notes after them.", "structure": {"cell": {"a": 5.948}, "sites": [["Rb", "4a", 0, 0, 0], ["H", "4b", 0.5, 0.5, 0.5]], "relaxed_in": "r²SCAN+rVV10", "starting_structure": "a measured one, of the deuterated compound, from the Crystallography Open Database"}, "values": {"host_band_gap_eV": 3.9, "stable_charges": [2, 0], "further_charges_may_be_stable": true, "transition_levels": [{"charges": "+2/0", "above_valence_band_eV": 1.1, "below_conduction_band_eV": 2.8}], "formation_energy_with_fermi_level_at_valence_band_top_eV": {"+2": -2.19, "0": 0.02}, "formation_energy_with_fermi_level_in_mid_gap_eV": 0.02, "growth_for_these_energies": {"chemical_potentials_from_elements_at_0_K_eV": {"K": -0.06, "Rb": 0.0}, "in_equilibrium_with": ["elemental Rb", "solid KH from the Materials Project"]}}, "ground_state": {"method": "r²SCAN+rVV10", "program": "our DFT code", "energy_above_hull_meV_per_atom": 0, "magnetic_order": "none"}, "notes_on_the_results": {"notes": ["Aligned by the mean electrostatic potential, HSE06's valence-band top lies 0.43 eV below r²SCAN+rVV10's, and its conduction-band bottom 0.26 eV above r²SCAN+rVV10's, whose gap is 3.22 eV with the supercell's settings. Unless it is said below, a deep level stays put while those edges move, so its depth changes by that edge's shift.", "The level (+2/0) takes more than one electron at once (negative U), and there the charge +1 lies 0.31 eV higher with its hole self-trapped (and its self-interaction taken out).", "At a charge of 0, it has 6 H at 2.91 Å, where Rb had 6 H at 2.97 Å. At a charge of +2, it has 6 H at 2.58 to 2.79 Å, where Rb had 6 H at 2.97 Å, and lies 0.7 Å off the site, and 2 H atoms have moved 1.7 Å off their sites, and two H have formed a bond of 0.76 Å.", "By these energies the crystal can't form from H₂ at 1000 K and 1 bar (−0.71 eV for H), so the growth that needs the least of that gas is taken, whether or not it is the best.", "The following capture's numbers are only for information, and aren't settled, since one of its two states is never stable. At a charge of +1 the defect can capture an electron from the conduction-band bottom, which frees 3.11 eV. The atoms then rearrange, by 6.7 amu^½ Å in mass-weighted distance, and give 2.72 eV to phonons, so the emission peaks at 0.39 eV. Of that relaxation, 0.36 eV is the correction for the cell's size, mostly for the ions' polarisation beyond it. The motion and its forces are only those within the cell. An atom moves by 1.5 Å or more, so that distance is too long if a like site lies nearer. By the forces that set off that motion, the phonons' mean energy is 45 meV, and so the Huang–Rhys factor is 60. That makes the band 0.83 eV wide at half its height in the cold, and 0.98 eV at 300 K. The two states' parabolas cross 0.01 eV up, which is the classical barrier to capture without light. Any error in HSE06's gap passes into these energies. This capture is at the level (+1/0), 0.79 eV above the valence-band top and 3.11 eV below the conduction-band bottom. That isn't among the levels above, since the state at a charge of +1 misses being stable by 0.31 eV where it comes nearest. In that state the hole traps itself. Two H that were 4.11 Å apart move by 1.6 and 1.7 Å, and join into H₂ with a bond of 0.82 Å. The unpaired electron lies in and around the two sites that they came from, and the two H have 10% of the part of its orbital that lies within spheres about the atoms.", "At a charge of +1 the hole is trapped on the sites of two H that were 4.11 Å apart and have joined into H₂, and its level is taken to move with the valence-band top. The orbital beside those two H is unlike the valence band's, so a better functional would move the two differently, and the energy is less certain than usual. Zero-point motion, which is large for H, is left out.", "The charge +1 misses being stable by hardly more than its level is taken to move, if at all, so it may be stable, and the negative U isn't settled.", "With the Fermi level at the valence-band top, the formation energy is −0.77 eV at a charge of +1. By these runs that charge is never stable.", "With the Fermi level less than 1.09 eV above the valence-band top its energy is below zero, so it would form until it had pushed the Fermi level back.", "By this method, but for the move of the valence-band top to HSE06's, the last hole at a charge of +2 is bound hardly more deeply, if at all, than one that traps itself in the perfect crystal, which gains 0.61 eV with its self-interaction avoided. So it may belong or pass to the host, and that charge may not be stable. An electron that might trap itself beside it wasn't sought. This K has no valence electron left to give once the defect's charge is 0, so at +2 the further holes are on the host's atoms. Only the nearest neighbours are listed, so longer bonds may be left out. HSE06 often makes so wide a gap too narrow, by a few tenths of an eV or, in the widest, by over 2 eV, so levels may lie further from one edge or both than is given, and one just inside the true gap may be missed. The edges' error also passes into the formation energies of charged states, and of those with a shallow or localised carrier.", "The remaining notes are on the crystal's structure and ground state.", "Learned potentials relaxed some other structures of this formula and put them higher, and DFT didn't calculate them, so one may still be lower."], "on_the_method": {"known_error": "This sort of defect wasn't checked systematically, but donors' levels deeper than 0.1 eV were 0.4 eV from measured ones on average, and anion vacancies' 0.6 eV; formation energies were 0.5 eV off for Schottky and Frenkel pairs, nearly all in halides, and a like calculation of neutral oxygen vacancies was 0.8 eV off."}}, "run_times": {"this_property": ["Our DFT code, r²SCAN single point, 2 runs (2 atoms): 3 s (6×6×6 k-mesh) and 4 s (9×9×9 k-mesh) on 4 vCPUs (AMD EPYC).", "Our DFT code, r²SCAN single point with band energies, 2 runs (2 atoms, 6×6×6 k-mesh): 4 s (bands at 47 k-points) and 4 s (bands at 3 k-points) on 4 vCPUs.", "Our DFT code, HSE06 single point with band energies (2 atoms, 5×5×5 k-mesh, bands at 1 k-point): 5 s on 16 vCPUs (AMD EPYC).", "Our DFT code, r²SCAN single point with band energies (2 atoms, 7×7×7 k-mesh, bands at 4 k-points): 4 s on 4 vCPUs (AMD EPYC).", "Our DFT code, r²SCAN DFPT Γ-point phonons, permittivity and Born charges with their ground state (2 atoms, 6×6×6 k-mesh, further k-points of its own for the field's response): 8 s on 4 vCPUs (AMD EPYC).", "pydefect, finite-size charge corrections, 24 runs: 2 to 4 s each on 4 vCPUs, summing to 56 s.", "Its runs, timed or not, include those on the perfect crystal, and any on an element, but not those behind its hull of competing phases."]}}